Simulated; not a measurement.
{"formula": "Rb2PaO4", "space_group": "I4/mmm", "property": "optical response and colour of a metal", "method": {"name": "r²SCAN", "program": "dft", "known_error": "In our tests on 21 metals, its reflectance near 633 nm missed the measured one by 4 percentage points in the median, but by 19 to 28 in copper, TiN and AuAl₂, and in an earlier test by 38 in VN."}, "notes": ["The spectrum is that of independent particles, without local fields or spin–orbit coupling. The free electrons' damping isn't calculated, but taken as 0.1 eV. The transitions between bands are smeared by 0.1 eV, and their lifetimes, which would smooth peaks and dips, are left out.", "A reflectance is a flat surface's at normal incidence, and the colour is that of its mirror reflection in daylight. They and ε are means over polarisations. The film is free-standing and has that mean ε, and the sunlight is AM1.5G. The sphere is far smaller than the wavelength, and a value for a range is a mean over photon energy. The dip is the lowest clear local minimum from 390 to 750 nm, and its place is only rough.", "These are the figures of the magnetic order that is given, and can change much with that order. The plasma energy and colour can be far off if the moments are false. Correlation, which makes the electrons of a narrow f band heavier, is left out, so the real plasma energies are probably lower. r²SCAN misplaces the f levels of Pa, so the transitions from or to them are unreliable.", "The remaining notes are on the crystal's structure and ground state.", "Few compounds of Pa have been made, so a missing competing phase is likelier than usual.", "Without a U, r²SCAN can turn an insulating oxide or halide with moments into a metal.", "r²SCAN can give a metal moments that are too large, or that the real one lacks, and can choose the wrong order."], "caution": "Some of these results are doubtful; see the notes after them.", "structure": {"cell": {"a": 4.436, "c": 13.986}, "sites": [["Rb", "4e", 0, 0, 0.3478], ["Pa", "2a", 0, 0, 0], ["O", "4c", 0, 0.5, 0], ["O", "4e", 0, 0, 0.1437]], "relaxed_in": "r²SCAN", "starting_structure": "a calculated one from the Alexandria database"}, "values": {"unscreened_plasma_energy_of_free_electrons_eV": null, "polarisation_of_plasmon_and_onset": "none, as they are those of the mean ε", "lowest_plasmon_eV": null, "interband_onset_eV": 0.35, "reflectance_percent": {"450 nm": 13, "550 nm": 17, "633 nm": 12, "650 nm": 12}, "permittivity_at_633_nm": {"ε1": 4.3, "ε2": 1.1}, "dip_in_reflectance": {"wavelength_nm": 470, "reflectance_percent": 10}, "interband_ε2": {"0.5 eV": 6.1, "0.75 eV": 1.9, "1 eV": 0.38, "1.25 eV": 0.56, "1.5 eV": 0.98, "2 eV": 1.1, "3 eV": 1.9, "5 eV": 1.7}, "colour_CIELAB": {"L*": 46, "a*": -12, "b*": 5, "C*": 13}, "sunlight_absorbed_by_an_opaque_piece_percent": 83, "daylight_through_a_10_nm_film_percent": 77, "width_of_hyperbolic_range_eV": 0.27, "absorption_of_a_small_sphere_in_water_um2_per_um3": {"400 to 700 nm": 7.8, "700 to 1350 nm": 2.1}, "mean_interband_ε2_from_800_to_2500_nm": 1.8}, "ground_state": {"method": "r²SCAN", "program": "dft", "energy_above_hull_meV_per_atom": 72, "magnetic_order": "ferromagnetic", "kind_of_order_is_decided_in_this_method": false}, "notes_on_the_results": {"notes": ["In this method it is a semimetal, whose few free carriers depend on how the Fermi level is smeared. Their plasma energy comes out about 1.1 eV (1.4 across c and 0.1 along c), which is too rough to count as a value, and the plasmon gets none either.", "Up to 8 eV, the mean ε₂ of the transitions between bands has 5 peaks, of which the lowest in energy and the most prominent are 7.3 at 0.6 eV, 4.1 at 2.4 eV, 3.1 at 2.9 eV and 2.9 at 6.5 eV. It first reaches 1 at 0.35 eV.", "At 633 nm, by axis, ε is 2.7 + 0.14i across c and 7.4 + 3.1i along c. Depending on the polarisation, it reflects 6% across c and 24% along c, a contrast of 18 points.", "Between 0.5 and 5 eV, a small sphere of it in water absorbs with its most prominent peak at 0.81 eV, where its cross-section for each volume is 30 μm² per μm³ and ε is −3.0 + 1.8i for the polarisation that absorbs most. The sphere's plasmon needs ε₁ near −3.5 and a small ε₂.", "From 0.70 eV to 0.97 eV the crystal is hyperbolic: ε₁ is negative for one polarisation and positive for another, and in both larger in size than ε₂. The loss matters least at 0.84 eV, where ε is −2.4 + 1.4i across c and 6.7 + 0.39i along c. Its lower end is set by the negative ε₁, and just beyond it ε is −5.4 + 5.6i across c. Its upper end is set by the negative ε₁, and just beyond it ε is −0.50 + 0.53i across c.", "The remaining notes are on the crystal's structure and ground state.", "The magnetic order is undecided, since the lowest states are too close to rank with confidence.", "Spin–orbit coupling takes the ground state's density of states at the Fermi level from 0.23 to 0.46 per eV per atom.", "Spin–orbit coupling takes the ground state's largest spin moment from 0.27 to 0.07 μB."]}, "run_times": {"this_property": ["r²SCAN single point with independent-particle optics (7 atoms, 784 k-points, 53 empty bands, k·p interpolation between the k-points, spin-polarised): 7.7 min on 4 vCPUs (AMD EPYC)."]}}